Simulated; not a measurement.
{"formula": "Tl2Ca(SeO3)2", "space_group": "C2/m", "property": "spin–orbit splittings at the band edges", "method": {"name": "r²SCAN with spin–orbit coupling", "program": "dft", "known_error": "In our tests on 11 semiconductors with no atom heavier than tellurium, r²SCAN's split-off energies were typically 5% under the measured ones (in Carrier and Wei, arXiv:cond-mat/0403409), while its gaps are usually too narrow, and its spin splittings have had only one test against measurement (Sakano et al., arXiv:1205.3005)."}, "notes": ["The bands, and so the gap, were made self-consistent with spin–orbit coupling, with no atom moved.", "The crystal has an inversion, which with time reversal keeps every level twofold, so no band's spins are split.", "Coordinates of k are in the reciprocal axes of the conventional cell.", "The remaining notes are on the crystal's structure and ground state.", "The gap in r²SCAN+rVV10 is typically 20 to 30% too narrow, by our tests.", "With spin–orbit coupling a gap in r²SCAN+rVV10 is usually too narrow, so it needn't be nearer the real one than the gap without."], "caution": "The crystal's structure or ground state is in some doubt; see the notes after the results.", "structure": {"cell": {"a": 9.477, "b": 6.048, "c": 7.103, "beta": 110.21}, "sites": [["Tl", "4i", 0.2195, 0, 0.6612], ["Ca", "2a", 0, 0, 0], ["Se", "4i", 0.4093, 0, 0.2559], ["O", "4i", 0.2569, 0, 0.0442], ["O", "8j", -0.016, 0.2819, 0.7671]], "relaxed_in": "r²SCAN+rVV10", "starting_structure": "a calculated one from the Alexandria database"}, "values": {"r²SCAN_gap_without_the_coupling_eV": 2.71, "r²SCAN_gap_with_the_coupling_eV": 2.58, "valence_top_at": "near k = (0.9, 0, 0.02)", "conduction_bottom_at": "zone-boundary point k = (1, 0, −0.5)", "valence_spin_splitting_meV": 0, "valence_spin_splitting_coefficient_α_eV_Å": 0, "conduction_spin_splitting_meV": 0, "conduction_spin_splitting_coefficient_α_eV_Å": 0}, "ground_state": {"method": "r²SCAN+rVV10", "program": "dft", "energy_above_hull_meV_per_atom": 38, "magnetic_order": "none"}, "notes_on_the_results": {"notes": ["Without the coupling, neither edge is a threefold level that lies clear of the other bands, so no split-off energy is given.", "The remaining notes are on the crystal's structure and ground state.", "The crystal's relaxation moved far from the starting structure."]}, "run_times": {"this_property": ["r²SCAN single point, 2 runs (11 atoms): 9 s (48 k-points) and 24 s (192 k-points) on 4 vCPUs (Intel Xeon).", "r²SCAN single point with band energies (11 atoms, 48 k-points, bands at 104 k-points): 9 s on 16 vCPUs (Intel Xeon).", "r²SCAN single point with band energies, 2 runs (11 atoms, 48 k-points): 13 s (bands at 21 k-points) and 14 s (bands at 30 k-points) on 4 vCPUs (Intel Xeon).", "r²SCAN+SOC single point with band energies (11 atoms, 48 k-points, with a search for the band edges over many further k-points): 16 s on 16 vCPUs (Intel Xeon).", "Together these used 11 vCPU-minutes."]}}